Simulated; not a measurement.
{"formula": "NaFeO2", "space_group": "Pna2_1", "property": "relaxed structure and ground state", "method": {"name": "optB88-vdW", "program": "VASP 6.6.1", "in_general": "The crystal is relaxed with density functional theory in VASP, a plane-wave PAW code, using optB88-vdW, a nonlocal van der Waals functional, with spin. DFT starts from a learned potential's guess (PET-MAD or PET-OMat) where that lies near the starting structure, and from the starting structure too where the guess goes far. A few collinear magnetic orders are tried wherever a moment survives, and the relaxation keeps the starting symmetry unless such an order lowers it. All this is at 0 K, for perfectly ordered crystals, without zero-point energy, spin–orbit coupling or a Hubbard U. VASP gives the energies, forces and stresses, and our own optimiser moves the atoms and the cell, with the stress corrected for the finite cutoff.", "caveats": ["This functional's exchange is a GGA's, which makes a magnetic insulator's gap far too narrow, or closes it. In our test rev-vdW-DF2 gave NiCl₂ 1.0 eV, where HSE06 gave 4.2."]}, "notes": ["This functional's exchange is a GGA's, which makes a magnetic insulator's gap far too narrow, or closes it. In our test rev-vdW-DF2 gave NiCl₂ 1.0 eV, where HSE06 gave 4.2."], "structure": {"cell": {"a": 5.679, "b": 7.029, "c": 5.41}, "sites": [["Na", "4a", 0.0793, 0.1226, 0], ["Fe", "4a", 0.0692, 0.6272, 0.0111], ["O", "4a", 0.0441, 0.5876, 0.3497], ["O", "4a", 0.1146, 0.1615, 0.4284]], "relaxed_in": "optB88-vdW", "starting_structure": "a measured one from the Crystallography Open Database", "before_relaxation": {"space_group": "Pna2_1", "cell": {"a": 5.672, "b": 7.136, "c": 5.377}, "sites": [["Na", "4a", 0.084, 0.151, 0], ["Fe", "4a", 0.062, 0.63, 0.011], ["O", "4a", 0.043, 0.584, 0.35], ["O", "4a", 0.12, 0.153, 0.438]]}}, "values": {"volume_Å3_per_atom": 13.5, "density_g_per_cm3": 3.41, "formation_energy_eV_per_atom": -1.724, "band_gap_eV": 1.54, "least_direct_gap_eV": 1.57, "magnetic_order": "antiferromagnetic", "net_spin_moment_μB_per_formula_unit": 0.0, "largest_atomic_spin_moment_μB": 3.21}, "measured": ["Measured at an unlisted temperature: a = 5.672 Å, b = 7.136 Å and c = 5.377 Å (Bertaut et al., Journal de physique, 1964; COD 1008191). The relaxed volume is 0.8% smaller. In the measured cell, the relaxed fractional coordinates put every atom within 0.21 Å of its measured place."], "notes_on_the_results": {"notes": ["Relaxed NaFeO₂: space group Pna2_1, 16 atoms in the primitive cell, 13.50 Å³ per atom, 3.41 g/cm³", "Neighbours: Na has 4 O (2 at 2.30, 1 at 2.31 and 1 at 2.34 Å) [NaO₄ tetrahedron, angles 105 to 124°; 1 more O at 3.11 Å]. Fe has 4 O (2 at 1.86 and 2 at 1.87 Å) [FeO₄ tetrahedron]. O1 has 2 Fe at 1.86 Å (128° apart) and 2 Na at 2.30 Å. O2 has 2 Fe at 1.87 Å (126° apart) and 2 Na at 2.31 and 2.34 Å. The shortest Na–Fe distance is 3.29 Å, Fe–Fe 3.32 Å and Na–Na 3.33 Å.", "DFT ends in this structure both from the starting structure and from a learned potential's guess.", "Formation energy: −1.724 eV per atom, from bcc Na (space group Im-3m), ferromagnetic bcc Fe (space group Im-3m) and O₂ molecules.", "Magnetism: antiferromagnetic, with no net moment. Spins are opposed in all of the Fe–Fe pairs at 3.33 Å. The spins form alternating (010) layers, 1.8 Å apart. The moments within atomic spheres, whose radii are about 0.4 of each atom's shortest bond and so grow with it, are Fe ±3.21 μB.", "This is the lowest state found from 14 collinear starts. On the structure relaxed from parallel spins, rougher runs with fewer k-points give the states these energies in meV per Fe, by the share of Fe–Fe pairs that are opposed: this order (all at 3.34 Å, all at 3.37 Å and all at 6.13 Å), −548; all at 3.34 Å, half at 3.37 Å and half at 6.13 Å, −430; half at 3.34 Å, all at 3.37 Å and none at 6.13 Å, −428; half at 3.34 Å, all at 3.37 Å and all at 6.13 Å, −427; parallel, 0. With each relaxed and with the full k-points, this state lies 606 meV per Fe below parallel spins. The list leaves out further states, from −302 up.", "Band gap (optB88-vdW): 1.54 eV, indirect, from the zone-boundary point k = (0, 0.5, 0.5) to the zone-boundary point k = (0.5, 0.5, 0.5). The least direct gap is 1.57 eV, at the zone-boundary point k = (0.5, 0.5, 0.5). Here k is in the reciprocal axes of the conventional cell."]}, "run_times": {"this_calculation": ["VASP, optB88-vdW single point, 24 runs: from 34 s (16 atoms, 36 k-points, light settings) to 6.1 min (32 atoms, 3×3×3 k-mesh, spin-polarised, light settings) on 32 vCPUs, summing to 62 min.", "The learned potential PET-OMat, finite-difference Hessian to precondition DFT's relaxation, 3 runs (16 atoms): 10 to 11 s each on 4 vCPUs (AMD EPYC), summing to 31 s.", "VASP, optB88-vdW relaxation, 3 runs (16 atoms, spin-polarised): from 5.2 min (24 k-points, 5 steps) to 8.8 min (36 k-points, 7 steps) on 32 vCPUs (AMD EPYC), summing to 20 min.", "VASP, optB88-vdW single point with band energies (16 atoms, 96 k-points, bands at 165 k-points, spin-polarised): 9.4 min on 32 vCPUs (Intel Xeon).", "Together these used 49 vCPU-hours."]}}